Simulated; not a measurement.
{"formula": "AgSiBO4", "space_group": "I-4", "property": "band gap under pressure", "method": {"name": "r²SCAN, from cells of slightly less and more volume with the shape and atoms relaxed, at 0 K", "program": "dft", "known_error": "In our tests of r²SCAN on nine mostly stiff crystals without moments, the gap's dE/d ln V was on average 1.0 eV from the measured one and its dE/dP 7 meV per GPa, though a soft crystal's error per GPa can be many times that."}, "notes": ["The remaining notes are on the crystal's structure and ground state.", "r²SCAN puts Cu's and Ag's filled d levels too high, so such a compound's gap is typically 0.8 to 1.5 eV too narrow, and can close."], "caution": "Some of these results are doubtful; see the notes after them.", "values": {"gap_slope_with_pressure_meV_per_GPa": 5.0, "gap_slope_with_log_volume_eV": -0.68, "least_direct_gap_slope_with_log_volume_eV": -1.69, "hydrostatic_bulk_modulus_GPa": 136}, "structure": {"cell": {"a": 4.757, "c": 6.935}, "sites": [["Ag", "2a", 0, 0, 0], ["Si", "2b", 0, 0, 0.5], ["B", "2c", 0, 0.5, 0.25], ["O", "8g", 0.1022, 0.2649, 0.3692]], "relaxed_in": "r²SCAN", "starting_structure": "a calculated one from the Alexandria database"}, "ground_state": {"method": "r²SCAN", "program": "dft", "energy_above_hull_meV_per_atom": 40, "band_gap_eV": 3.08, "magnetic_order": "none"}, "notes_on_the_results": {"notes": ["With 2% less and more volume (steps of 0.02 in ln V), and the shape and atoms relaxed, the pressure changes by +2.84 and −2.61 GPa, which is a bulk modulus of 136 GPa. Each 1% of volume changes a by 0.34% and c by 0.32%.", "The r²SCAN gap changes by +14 meV when squeezed and by −13 meV when stretched, so dE/d ln V is −0.68 eV and dE/dP is 5.0 meV per GPa.", "The least direct gap changes by +36 meV when squeezed and by −32 meV when stretched, so its dE/d ln V is −1.69 eV and its dE/dP is 12.4 meV per GPa.", "A slope of under 1 eV in the volume is within the method's error, so even its sign is unsure."]}, "run_times": {"this_property": ["r²SCAN relaxation in a fixed cell, 5 runs (7 atoms, 8×8×8 k-mesh): from 6 s (3 steps) to 8 s (1 step) on 16 vCPUs (AMD EPYC), summing to 37 s.", "r²SCAN single point with band energies, 3 runs (7 atoms, 5×5×5 k-mesh): from 5 s (bands at 41 k-points) to 7 s (bands at 42 k-points) on 4 vCPUs (AMD EPYC), summing to 18 s.", "Together these used 11 vCPU-minutes."]}}